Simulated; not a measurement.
{"formula": "Li2AuGa", "space_group": "F-43m", "property": "relaxed structure and formation energy", "method": {"name": "r²SCAN", "program": "our DFT code", "known_error": "On alloys and other crystals with few anions or none in our tests, it missed measured formation enthalpies by 0.05 eV per atom and volumes by 1.5% on average. Its competing phases and elements may have used one too. Put on one zero, their energies agreed within 0.13 meV per atom in nine of ten, but about one magnetic run in fifty ended in another state."}, "notes": ["A learned potential took the relaxation's first steps, and DFT finished it. No distortion of lower symmetry was looked for, except any that an order of spins or orbitals brings, so the crystal may be unstable against one.", "The values with spin–orbit coupling rest on a further run, with no atom moved. All the others leave it out. In our tests on six compounds, our DFT code and VASP differed by 0.01 eV per atom on average in the coupling's effect on the formation energy.", "The hull is built from a list of measured and predicted phases of these elements, in the same method. Most of those were relaxed by a learned potential and then loosely by DFT, which in a few left the potential's cell as it was.", "In our tests the cohesive energies of 22 transition metals missed by 0.4 eV per atom on average, and a compound carries its elements' errors in proportion.", "The states at the Fermi level are averaged over about 0.1 eV.", "A label such as Li1 counts that element's sites, in the structure's order.", "The formation energy is relative to bcc Li, fcc Au and α-Ga."], "values": {"formation_energy_eV_per_atom": -0.528, "energy_above_hull_meV_per_atom": 0, "cohesive_energy_eV_per_atom": 2.88, "band_gap_eV": 0.0, "states_at_fermi_level_per_eV_per_atom": 0.28, "unenhanced_sommerfeld_coefficient_mJ_per_K2_per_mol_of_atoms": 0.67, "density_g_per_cm3": 7.93, "volume_Å3_per_atom": 14.69, "magnetic_order": "none", "formation_energy_with_spin_orbit_eV_per_atom": -0.541, "band_gap_with_spin_orbit_eV": 0.0, "states_at_fermi_level_with_spin_orbit_per_eV_per_atom": 0.28, "dimensions_of_bonding": 3, "is_polar": false, "nearest_neighbours_Å": {"Li–Au": 2.67, "Li–Ga": 2.67, "Li–Li": 2.67}, "neighbours": {"Li1": "4 Li at 2.67 Å, 4 Ga at 2.67 Å and 6 Au at 3.09 Å", "Li2": "4 Li at 2.67 Å, 4 Au at 2.67 Å and 6 Ga at 3.09 Å", "Au": "10 Li (4 at 2.67 and 6 at 3.09 Å) and 4 Ga at 2.67 Å", "Ga": "10 Li (4 at 2.67 and 6 at 3.09 Å) and 4 Au at 2.67 Å"}, "lowest_mixture_of_other_formulas": [{"formula": "Li3AuGa2", "space_group": "I4_1/amd", "share_of_atoms": 0.75, "formation_energy_eV_per_atom": -0.491, "structure_is_by_analogy": true}, {"formula": "LiAu", "space_group": "Pm-3m", "share_of_atoms": 0.25, "formation_energy_eV_per_atom": -0.531, "structure_is_from": "the Materials Project"}], "energy_above_that_mixture_meV_per_atom": -27}, "measured": ["Measured at an unlisted temperature: a = 6.188 Å (Zeitschrift für Metallkunde 59, 47, 1968; COD 1510151). The relaxed volume is 0.8% smaller.", "Measured: volume 14.81 Å³/atom (diffraction)."], "structure": {"cell": {"a": 6.172}, "sites": [["Li", "4a", 0, 0, 0], ["Li", "4c", 0.25, 0.25, 0.25], ["Au", "4b", 0.5, 0.5, 0.5], ["Ga", "4d", 0.75, 0.75, 0.75]], "relaxed_in": "r²SCAN", "before_relaxation": {"source": "a measured one from the Crystallography Open Database", "space_group": "F-43m", "cell": {"a": 6.188}, "sites": [["Li", "4a", 0, 0, 0], ["Li", "4c", 0.25, 0.25, 0.25], ["Au", "4b", 0.5, 0.5, 0.5], ["Ga", "4d", 0.75, 0.75, 0.75]]}}, "notes_on_the_results": {"notes": ["Learned potentials relaxed some other structures of this formula and put them higher, and DFT didn't calculate them. The nearest is in space group Fm-3m, and is estimated to lie about 115 meV per atom higher.", "The relaxed crystal is itself among the listed phases, one from the Materials Project, and the Materials Project or the COD lists a sample in its space group.", "No moments survive from a start with parallel spins."]}, "run_times": {"relaxation_and_ground_state": ["Our DFT code, r²SCAN single point, 3 runs (4 atoms): from 4 s (6×6×6 k-mesh, spin-polarised) to 6 s (8×8×8 k-mesh, spin-polarised, light settings) on 4 vCPUs (AMD EPYC), summing to 14 s.", "Our DFT code, r²SCAN relaxation, 2 runs (4 atoms): 7 s (9×9×9 k-mesh, 5 steps) and 9 s (15×15×15 k-mesh, 4 steps) on 4 vCPUs (AMD EPYC).", "Our DFT code, r²SCAN single point with band energies (4 atoms, 9×9×9 k-mesh, bands at 132 k-points): 7 s on 4 vCPUs (AMD EPYC).", "Our DFT code, r²SCAN single point with density of states (4 atoms, 13×13×13 k-mesh): 7 s on 4 vCPUs (AMD EPYC).", "Our DFT code, r²SCAN+SOC single point with density of states (4 atoms, 13×13×13 k-mesh): 8 s on 16 vCPUs (AMD EPYC).", "Together these used 5.1 vCPU-minutes."]}}